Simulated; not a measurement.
{"formula": "AgCd2GaSe4", "space_group": "Cm", "property": "piezoelectric response", "method": {"name": "r²SCAN+rVV10, from the Berry phases and stresses of strained cells, the Born charges and the vibrations at Γ, at 0 K, with the response to a field in r²SCAN", "program": "dft", "known_error": "In our tests of r²SCAN on three crystals like wurtzite, d₃₃ was 2 to 20% from the measured one, and a soft crystal's coefficients, or those whose electrons' and atoms' parts largely cancel, can be much further off."}, "notes": ["The coefficients are the independent ones of one domain, in Voigt's notation, with x along a and y in the plane of a and b. e is for a held strain, and d for a free crystal. Both change sign in the inverted crystal.", "The remaining notes are on the crystal's structure and ground state.", "r²SCAN+rVV10 puts Cu's and Ag's filled d levels too high, so such a compound's gap is typically 0.6 to 1.1 eV too narrow, and can close."], "caution": "Some of these results are doubtful; see the notes after them.", "values": {"largest_longitudinal_e_C_per_m2": null, "largest_longitudinal_d_pC_per_N": null, "largest_shear_d_pC_per_N": null, "size_of_hydrostatic_d_pC_per_N": null, "largest_longitudinal_g_mV_m_per_N": null, "largest_thickness_coupling_k2_percent": null, "largest_shear_thickness_coupling_k2_percent": null, "largest_clamped_film_e31f_C_per_m2": null, "largest_harvesting_figure_GPa": null, "e_C_per_m2": null, "d_pC_per_N": null}, "structure": {"cell": {"a": 15.322, "b": 4.169, "c": 7.362, "beta": 115.85}, "sites": [["Ag", "2a", 0, 0, 0], ["Cd", "2a", 0.2301, 0, 0.8917], ["Cd", "2a", 0.7533, 0, 0.4414], ["Ga", "2a", 0.4923, 0, 0.4619], ["Se", "2a", 0.0377, 0, 0.6782], ["Se", "2a", 0.3154, 0, 0.3036], ["Se", "2a", 0.5635, 0, 0.2344], ["Se", "2a", 0.8103, 0, 0.8243]], "relaxed_in": "r²SCAN+rVV10", "starting_structure": "a calculated one from the Materials Project"}, "ground_state": {"method": "r²SCAN+rVV10", "program": "dft", "energy_above_hull_meV_per_atom": 50, "magnetic_order": "none"}, "notes_on_the_results": {"notes": ["Those differ slightly, which adds to the error of any difference between the runs, and can by itself fail a check.", "The numbers that follow are only as calculated, and are too unsure to count as results. In r²SCAN+rVV10 the least direct gap is only 0.12 eV, under our limit of 0.3 eV, below which the response to a field may not be converged.", "Piezoelectric stress coefficients, with x along a and y in the plane of a and b: e₁₁ = 0.03, e₁₂ = 0.19, e₁₃ = 0.01, e₁₅ = −0.16, e₂₄ = −0.04, e₂₆ = 0.14, e₃₁ = −0.19, e₃₂ = −0.09, e₃₃ = 0.21 and e₃₅ = −0.04 C/m².", "Elastic constants, with the atoms free and no field: C₁₁ = 71.7, C₁₂ = 37.2, C₁₃ = 43.0, C₂₂ = 71.6, C₂₃ = 44.3, C₃₃ = 74.4, C₄₄ = 14.0, C₅₅ = 15.6, C₆₆ = 11.9, C₁₅ = 9.2, C₂₅ = −1.3, C₃₅ = 0.1 and C₄₆ = −1.1 GPa.", "The longitudinal e is largest in size along (x, y, z) = (−0.64, 0.71, 0.30), at −0.24 C/m². Of that, +0.24 comes from the electrons with the atoms held, and −0.48 from the atoms' shifts.", "A plate's most nearly longitudinal thickness vibration has a coupling k² of up to 0.8%, with the plate's normal along (x, y, z) = (−0.71, 0.63, 0.32). Along it, the static permittivity with the cell held is 12.4, and the stiffness against stretching is 65 GPa. A shear thickness vibration's k² is up to 2.7%, with the normal along (x, y, z) = (−0.54, 0.00, 0.84). Its motion is along (x, y, z) = (0.89, 0.00, 0.46), with an e of 0.17 C/m² in size and a stiffness at zero field of 11.2 GPa. The static permittivity along that normal is 11.0.", "In a film that its substrate holds in the plane, the transverse coefficient e₃₁,f, which is the charge on its faces for a stretch in the plane, is up to 0.32 C/m² in size, with the film's normal along (x, y, z) = (−0.17, 0.00, 0.99). With that normal, e₃₁,f is −0.32 C/m² for a stretch along (x, y, z) = (0.99, 0.00, 0.17), against −0.24 for one across that. Of the −0.32, +0.59 comes from the electrons with the atoms held, and −0.91 from the atoms' shifts. The harvesting figure e₃₁,f²/ε is up to 1.1 GPa, with the normal along (x, y, z) = (−0.17, 0.00, 0.99), where the film's relative permittivity is 11.3.", "In size, the largest longitudinal d is 8.2 pC/N, along (x, y, z) = (−0.04, 0.00, 1.00). The largest voltage coefficient g of a plate with electrodes on its faces, which is d over the free crystal's permittivity, both along its normal, is 79.4 mV m/N, along (x, y, z) = (−0.04, 0.00, 1.00). The largest shear coefficient of any cut is 15.9 pC/N in size, with the field along (x, y, z) = (−0.48, 0.33, 0.81), and the shear in a plane that contains the field. The hydrostatic coefficient, which is the polarisation that an equal pressure on all sides gives, is 2.4 pC/N in size.", "A run warned that its k-mesh is coarse for the Berry phase, since the states at two neighbouring points overlap by only 0.79. So e and the figures that follow from it may be off, by an amount that we haven't tested.", "The remaining notes are on the crystal's structure and ground state.", "Another structure of this formula, one from Alexandria in space group I-42m, lies 48 meV per atom below the crystal."]}, "run_times": {"this_property": ["r²SCAN+rVV10 finite-difference Γ-point phonons with their ground state (8 atoms, 200 k-points): 3.8 min on 16 vCPUs (AMD EPYC).", "r²SCAN DFPT permittivity and Born charges with their ground state (8 atoms, 200 k-points, 2,000-point k-mesh for the density and further k-points of its own for the field's response): 13 s on one H100 GPU.", "r²SCAN+rVV10 single point with Berry-phase polarisation, 6 runs (8 atoms, 726 k-points): 20 to 60 s each on 16 vCPUs (AMD EPYC), summing to 4.3 min.", "r²SCAN+rVV10 single point with Berry-phase polarisation, 3 runs (8 atoms, 726 k-points): 86 s to 2.7 min each on 16 vCPUs (AMD EPYC), summing to 5.8 min.", "Together these used 3.7 vCPU-hours and 13 s of an H100."]}}